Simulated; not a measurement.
{"conductor": "NiAl (CsCl type)", "grain_boundary": "asymmetric 52.2° boundary (3 -4 0)/(2 -11 10) (Σ75)", "guest": "C", "series": ["One C atom in each repeat of the asymmetric 52.2° boundary (3 -4 0)/(2 -11 10) (Σ75) of NiAl (CsCl type)"], "method_of_the_energies": "Plane-wave PAW DFT in our DFT code, at 0 K, without vibrations or spin–orbit coupling. The periodic cell has 312 atoms, and two boundaries about 15 Å apart, which an inversion makes alike. r²SCAN relaxed its atoms (to 0.015 eV/Å, on a coarser mesh, and without the program's test for saddles) and its third vector. The energies are single points on a mesh of 18 k-points in the whole zone, in a single layer along the normal, with a Gaussian smearing of 0.15 eV extrapolated to none, and with the search for lower electronic states on. Those in PBEsol and RPBE are on r²SCAN's structures, scaled evenly to each method's own bulk volume. The plane waves fade out smoothly around 540 eV in r²SCAN, 510 eV in PBEsol and 510 eV in RPBE. The segregation energy is the cost of moving the guest to the boundary from the perfect crystal, so a negative one favours the boundary. In the perfect crystal the guest is taken as an added atom, and has the lowest of 3 forms that r²SCAN relaxed, in holes that a learned potential proposed. That cell is fixed, and has 144 sites and 84 k-points. Any of the host's formula units that are gained or lost count at the bulk's energy. The clean boundary has the same cutoffs and k-points.", "method_of_the_resistance": "Landauer transmission at zero bias between two semi-infinite perfect crystals, from plane-wave PAW DFT in our DFT code, in r²SCAN, PBEsol and LAK (the meta-GGA of Lebeda, Aschebrock and Kümmel), all on one structure. The junction's potential comes from a slab of 471 atoms, with about 15 Å or more of each crystal, k-points that span 38 Å or more, a Gaussian smearing of 0.1 eV and no search for lower electronic states. Each crystal's potential comes from a bulk run of its own. The plane waves fade out smoothly around 540 eV in r²SCAN, 510 eV in PBEsol and 570 eV in LAK. The conductance per area, G, is averaged over the electrons' energies at 300 K, with the atoms at rest, and is summed over 50 inequivalent k-points in r²SCAN, on a fixed mesh of 12×8. With G₁ and G₂ the perfect crystals' ballistic conductances, the specific resistance is 1/G − (1/G₁ + 1/G₂)/2, a formula that takes the arriving electrons' directions to be randomised. 1 fΩ m² is 10⁻¹⁵ Ω m². The junction is one boundary of the periodic cell, cut midway to the next on each side, and not relaxed again. The program's second, refined self-consistent run was left out.", "structure_found_by": "The clean boundary is the lowest that r²SCAN relaxed after a search on learned potentials. The learned potential PET-MAD relaxed one C atom in each of 209 of the boundary's holes, which gave 108 unlike sites that lie within 4 Å of its plane and beside a disturbed atom. This series takes that potential's three lowest, and others spread evenly over its ranks. This one was number 14 from the lowest, and r²SCAN relaxed it, with no annealing. The guests repeat with the cell.", "tests": "For three lone O and C atoms at such boundaries in Ru and Cu, finer meshes at the boundary changed the segregation energy by at most 0.025 eV (2.5%). A finer sum over k-points, with 15 Å of each crystal in place of 11, changed the added resistance by at most 3% of itself. Thicker grains weren't tested with a guest. Without one, grains about 1.7 times as thick changed the resistance by 7% in MoSi2, by 4% in Cu and by under 2% in seven other conductors. On 15 ordered grain boundaries in 11 conductors, 25 Å of each crystal in the slab changed the resistance by at most 0.5%. As a second code, SIESTA with TBtrans repeated 21 of our smaller general boundaries and faults in PBEsol, on the same structures and by the same formula. Of those, 9 had guests, and all were drawn at random. Our DFT code's whole resistance differed from SIESTA's by a median 0.9%, and by at most 19%.", "lab_check": "We found no usable measurement of what a known amount of an impurity adds to a boundary's resistance. On elemental metals' clean boundaries this method missed its lab check, as in earlier studies, since real polycrystals resisted up to several times as much. These energies haven't been compared with measurements.", "geometry": {"chosen": "At random, from the boundaries with unlike planes on the two sides that fit a small periodic cell, are turned by over 15° and lie over 10° from a symmetric one, leaving out those near Σ3 to Σ11. It stands for a general boundary, but isn't a draw from a real film's.", "lower grain": {"plane": "(3 -4 0)", "along_x": "[0 0 -1]"}, "upper grain": {"plane": "(2 -11 10)", "along_x": "[-1 -2 -2]"}, "disorientation_deg": 52.2, "that_smallest_equivalent_rotation's_axis_from_the_boundary's_normal_deg": 90, "sigma": 75, "largest_strain_of_either_grain_in_the_plane_percent": 0.0, "r²SCAN_lattice_constants_A": [2.864, 2.864, 2.864]}, "doubts": ["Some of these results are doubtful; see the notes after them."], "guests_per_nm2": 0.81, "segregation_energy_eV": {"r²SCAN": -1.62, "PBEsol": -1.54, "RPBE": -1.34}, "resistance": {"r²SCAN": {"specific_resistance_fOhm_m2": 0.766, "conductance_per_fOhm_m2": 0.5761, "perfect_crystal's_ballistic_conductance_per_fOhm_m2": {"lower grain": 1.03, "upper grain": 1.04}, "percent_of_channels_reflected": {"lower grain": 43.8, "upper grain": 44.3}, "percent_that_must_reflect_for_want_of_a_channel_at_the_same_wavevector_of_this_cell": {"lower grain": 4.0, "upper grain": 4.0}, "change_in_the_resistance_on_every_other_k_point_percent": 0.6}, "PBEsol": {"specific_resistance_fOhm_m2": 0.732, "conductance_per_fOhm_m2": 0.5885, "perfect_crystal's_ballistic_conductance_per_fOhm_m2": {"lower grain": 1.03, "upper grain": 1.04}, "percent_of_channels_reflected": {"lower grain": 42.9, "upper grain": 43.3}, "percent_that_must_reflect_for_want_of_a_channel_at_the_same_wavevector_of_this_cell": {"lower grain": 3.0, "upper grain": 4.0}, "change_in_the_resistance_on_every_other_k_point_percent": 0.5}, "LAK": {"specific_resistance_fOhm_m2": 0.818, "conductance_per_fOhm_m2": 0.5588, "perfect_crystal's_ballistic_conductance_per_fOhm_m2": {"lower grain": 1.02, "upper grain": 1.04}, "percent_of_channels_reflected": {"lower grain": 45.4, "upper grain": 46.0}, "percent_that_must_reflect_for_want_of_a_channel_at_the_same_wavevector_of_this_cell": {"lower grain": 4.0, "upper grain": 5.0}, "change_in_the_resistance_on_every_other_k_point_percent": 0.8}}, "its_range_across_methods_as_percent_of_their_mean": 11.2, "resistivity_that_one_such_boundary_across_a_line_every_10_nm_would_add_uOhm_cm": {"r²SCAN": 7.66, "PBEsol": 7.32, "LAK": 8.18}, "the_clean_boundary": {"r²SCAN_energy_J_m2": 1.31, "specific_resistance_fOhm_m2": {"r²SCAN": 0.723, "PBEsol": 0.689, "LAK": 0.778}}, "added_resistance": {"fOhm_m2": {"r²SCAN": 0.043, "PBEsol": 0.043, "LAK": 0.04}, "as_percent_of_the_clean": {"r²SCAN": 5.9, "PBEsol": 6.3, "LAK": 5.2}, "agreement": "Every method has the resistance rise.", "fOhm_m2_on_every_other_k_point": {"r²SCAN": 0.044, "PBEsol": 0.044, "LAK": 0.041}}, "the_boundary": {"about": "In r²SCAN, against the perfect crystal with as many atoms. An atom is disturbed if its dozen or so nearest neighbours lie, as a root mean square, over 0.25 Å from their places on either side, where one of the wrong element counts as missing. Those counts, the distances and the holes are of the host's atoms alone. A guest's neighbours reach to 1.25 times its shortest bond to another element, allowing for the atoms' sizes.", "guests": [{"height_over_the_boundary's_plane_A": -1.7, "neighbours_A": [["Al", 1.98], ["Ni", 2.0], ["Al", 2.01], ["Ni", 2.02], ["Ni", 2.04], ["Al", 2.1]], "Voronoi_volume_A3": 9.0}], "the_guest_in_the_bulk": {"sort": "an added atom", "neighbours_A": [["Ni", 1.79], ["Ni", 1.79], ["Al", 2.04], ["Al", 2.04], ["Al", 2.04], ["Al", 2.04]], "Voronoi_volume_A3": 7.5}, "farthest_that_a_host_atom_moved_A": 0.76, "with_the_guests": {"repeat's_area_A2": 123.0, "excess_volume_A3_per_A2": 0.31, "disturbed_atoms_per_nm2": 48.8, "thickness_of_their_layer_A": 6.8, "change_in_pairs_within_2.67_A_per_nm2": {"Al–Al": 4.9, "Al–Ni": -32.5, "Ni–Ni": 21.1}, "shortest_distances_A": {"Al–Al": {"here": 2.59, "in_the_bulk": 2.86}, "Al–Ni": {"here": 2.28, "in_the_bulk": 2.48}, "Ni–Ni": {"here": 2.37, "in_the_bulk": 2.86}}, "roomiest_hole's_distance_to_its_atoms_A": {"here": 2.13, "in_the_bulk": 1.6}}, "clean": {"repeat's_area_A2": 123.0, "excess_volume_A3_per_A2": 0.29, "disturbed_atoms_per_nm2": 44.7, "thickness_of_their_layer_A": 6.8, "change_in_pairs_within_2.67_A_per_nm2": {"Al–Al": 7.3, "Al–Ni": -33.3, "Ni–Ni": 17.1}, "shortest_distances_A": {"Al–Al": {"here": 2.61, "in_the_bulk": 2.86}, "Al–Ni": {"here": 2.27, "in_the_bulk": 2.48}, "Ni–Ni": {"here": 2.38, "in_the_bulk": 2.86}}, "roomiest_hole's_distance_to_its_atoms_A": {"here": 2.08, "in_the_bulk": 1.6}}}, "structure": {"repeat_in_the_plane_A": [[8.5913, 0.0, 0.0], [-2.8638, 14.3188, 0.0]], "lower_crystal": {"fills_the_heights_below_A": -0.143, "vectors_A": [[-2.8638, 0.0, 0.0], [0.0, -14.3188, 0.0], [0.0, -4.0093, 0.5728]], "atoms_A": [["Ni", 4.296, 12.314, 0.286], ["Al", 2.864, 14.319, 0.0]]}, "atoms_between_A": [["Al", 5.748, -0.006, -0.005], ["Al", 0.0, 0.0, 0.0], ["Al", 2.843, 0.006, 0.005], ["Ni", -1.436, 12.309, 0.081], ["Ni", 1.43, 12.317, 0.1], ["Ni", 4.32, 12.293, 0.103], ["Al", -0.021, 10.313, 0.425], ["Al", 5.748, 10.307, 0.44], ["Al", 2.893, 10.303, 0.457], ["Ni", 1.399, 8.307, 0.83], ["Ni", 4.328, 8.299, 0.84], ["Ni", -1.428, 8.287, 0.849], ["Al", 2.845, 6.333, 1.143], ["Al", -0.026, 6.3, 1.159], ["Al", 5.744, 6.306, 1.18], ["Ni", 4.264, 4.35, 1.483], ["Ni", 1.414, 4.327, 1.543], ["Ni", 7.164, 4.283, 1.563], ["Al", 2.89, 2.333, 1.912], ["Al", 0.012, 2.316, 1.925], ["Al", 5.69, 2.317, 1.934], ["Ni", 4.31, 0.263, 2.009], ["Ni", 7.144, 0.319, 2.081], ["Ni", 1.464, 0.345, 2.089], ["Al", 2.894, 12.584, 2.118], ["Al", -0.011, 12.614, 2.146], ["Al", 5.768, 12.619, 2.159], ["Ni", 1.397, 10.619, 2.35], ["Ni", -1.419, 10.608, 2.414], ["Ni", 4.364, 10.576, 2.42], ["Al", 2.826, 8.616, 2.787], ["Al", -0.028, 8.617, 2.84], ["Al", 5.777, 8.594, 2.845], ["Ni", 1.368, 6.656, 3.135], ["Ni", 4.268, 6.664, 3.143], ["Ni", 7.182, 6.574, 3.196], ["Al", 5.65, 4.597, 3.45], ["Al", 2.827, 4.699, 3.456], ["Al", 0.021, 4.589, 3.554], ["Ni", 7.148, 2.62, 3.986], ["Ni", 1.533, 2.629, 4.072], ["Al", -0.025, 0.59, 4.082], ["Ni", 1.483, 12.89, 4.095], ["Ni", 4.318, 12.834, 4.103], ["Al", 2.949, 0.605, 4.114], ["Al", 5.739, 0.634, 4.141], ["Ni", -1.373, 12.932, 4.208], ["Al", 2.833, 10.83, 4.276], ["Al", 0.043, 10.896, 4.368], ["Ni", 4.248, 2.701, 4.377], ["Al", 5.845, 10.842, 4.428], ["Ni", 4.276, 8.872, 4.748], ["Ni", 1.328, 8.836, 4.889], ["Ni", -1.329, 8.888, 4.976], ["Al", 2.789, 6.95, 5.097], ["Al", 5.711, 6.964, 5.144], ["C", 2.73, 3.771, 5.233], ["Al", -0.039, 6.787, 5.26], ["Ni", 6.997, 4.857, 5.322], ["Ni", 4.316, 4.961, 5.467], ["Ni", 1.278, 0.608, 6.043], ["Al", 0.015, 2.944, 6.047], ["Al", 2.959, 13.05, 6.086], ["Ni", 4.22, 10.987, 6.124], ["Al", 5.675, 12.924, 6.157], ["Al", 0.22, 13.233, 6.201], ["Ni", 1.55, 11.053, 6.218], ["Ni", 7.277, 0.786, 6.252], ["Al", 5.903, 2.924, 6.296], ["Ni", -1.163, 11.241, 6.351], ["Ni", 4.69, 0.866, 6.374], ["Al", 2.821, 2.282, 6.53], ["Al", 2.837, 9.093, 6.845], ["Al", 5.581, 9.045, 6.849], ["Al", 2.128, 4.924, 6.883], ["Ni", 3.811, 6.847, 7.207], ["Ni", -0.209, 5.224, 7.219], ["Ni", 1.258, 7.316, 7.228], ["Al", 5.82, 5.557, 7.31], ["Ni", -1.283, 7.532, 7.313], ["Al", 0.067, 9.552, 7.427], ["Ni", 5.716, 10.992, 8.103], ["Al", 3.308, 11.418, 8.182], ["Ni", 0.935, 12.098, 8.257], ["Ni", 2.915, 0.463, 8.286], ["Al", -1.363, 12.791, 8.29], ["Al", 0.535, 1.076, 8.316], ["Ni", 4.745, 13.43, 8.343], ["Al", 2.423, 14.094, 8.449], ["Ni", 6.806, 1.723, 8.616], ["Al", 4.487, 2.373, 8.691], ["Ni", 2.146, 3.09, 8.759], ["Al", -0.238, 3.632, 8.904], ["Al", 3.713, 5.035, 9.05], ["Ni", 6.028, 4.211, 9.164], ["Ni", 1.315, 5.636, 9.178], ["Al", 2.713, 7.693, 9.28], ["Ni", 5.211, 7.01, 9.294], ["Al", -1.061, 6.25, 9.301], ["Al", 6.498, 9.055, 9.473], ["Ni", 0.269, 8.271, 9.506], ["Ni", 4.063, 9.724, 9.738], ["Al", 1.575, 10.34, 9.839], ["Ni", -0.813, 11.067, 9.944], ["Al", 5.359, 11.839, 10.193], ["Ni", 2.923, 12.473, 10.26], ["Al", 0.563, 13.15, 10.31], ["Ni", -1.791, 13.876, 10.354], ["Al", 7.293, 0.137, 10.499], ["Al", 2.581, 1.459, 10.585], ["Ni", 4.92, 0.791, 10.612], ["Ni", 0.251, 2.084, 10.671], ["Al", 6.44, 2.681, 10.896], ["Ni", 4.069, 3.414, 10.92], ["Al", 1.688, 4.079, 10.993], ["Ni", -0.706, 4.676, 11.128], ["Al", 5.509, 5.421, 11.19], ["Ni", 3.116, 6.078, 11.197], ["Al", 0.745, 6.717, 11.344], ["Ni", 6.936, 7.426, 11.38], ["Al", 4.56, 8.078, 11.48], ["Ni", 2.174, 8.72, 11.533], ["Al", -0.25, 9.415, 11.686], ["Ni", 5.952, 10.102, 11.803], ["Al", 3.525, 10.765, 11.952], ["Ni", 1.119, 11.461, 12.039], ["Al", -1.273, 12.149, 12.143], ["Ni", 4.905, 12.812, 12.339], ["Al", 2.535, 13.472, 12.425], ["Ni", 0.156, 14.171, 12.462], ["Al", 0.646, 0.486, 12.568], ["Ni", 6.861, 1.121, 12.729], ["Al", 4.489, 1.819, 12.781], ["Ni", 2.119, 2.472, 12.812], ["Al", -0.262, 3.102, 12.931], ["Ni", 5.952, 3.803, 13.031], ["Al", 3.562, 4.478, 13.085], ["Ni", 1.151, 5.102, 13.178], ["Al", 7.384, 5.811, 13.265], ["Ni", 5.005, 6.481, 13.339], ["Al", 2.62, 7.128, 13.409], ["Ni", 0.23, 7.806, 13.495], ["Al", 6.437, 8.481, 13.611], ["Ni", 4.049, 9.132, 13.719], ["Al", 1.656, 9.805, 13.794], ["Ni", -0.736, 10.502, 13.89], ["Al", 5.454, 11.151, 14.055], ["Ni", 3.048, 11.816, 14.194], ["Al", 0.659, 12.516, 14.26], ["Ni", -1.73, 13.174, 14.367], ["Al", 4.474, 13.827, 14.523], ["Ni", 4.946, 0.199, 14.607], ["Al", 2.57, 0.863, 14.671], ["Ni", 0.184, 1.511, 14.756], ["Al", 6.398, 2.191, 14.875], ["Ni", 4.022, 2.869, 14.943], ["Al", 1.639, 3.509, 15.014], ["Ni", -0.744, 4.19, 15.102]], "upper_crystal": {"fills_the_heights_above_A": 15.149, "vectors_A": [[-8.5913, 0.0, 0.0], [2.8638, -14.3188, 0.0], [3.8184, 1.3364, 0.1909]], "atoms_A": [["Ni", -0.744, 4.19, 15.102], ["Al", -3.13, 4.858, 15.197]]}}, "notes_on_the_results": {"doubts": ["Atoms in the middle between the two boundaries lie up to 0.2 Å from the crystal's sites, so the junction is strained where it meets the perfect crystals, and a longer cell may give other values.", "In r²SCAN, PBEsol and LAK: a crystal's potential in the slab strays from its bulk's by over 0.15 eV somewhere, so the slab may be too short."]}, "run_times": ["relaxations of the guest in the boundary's holes, on the learned potential PET-MAD (312 atoms): 1,334 s on 32 vCPUs (AMD EPYC).", "r²SCAN relaxation of the boundary with its guest, in our DFT code (312 atoms): 271 s on 16 vCPUs (AMD EPYC 9R45).", "r²SCAN single points of the grains' perfect crystals, in our DFT code, 2 runs (2 atoms): 10 to 21 s each on one H200.", "r²SCAN relaxation of the clean boundary, in our DFT code (310 atoms): 15 s on one H200.", "relaxations of the guest in the perfect crystal's holes, on the learned potential PET-MAD (145 atoms): 88 s on 32 vCPUs (Intel Xeon).", "r²SCAN relaxation of the guest in the perfect crystal, in our DFT code, 3 runs (145 atoms): 11 to 16 s each on one H200.", "r²SCAN single point of the perfect supercell, in our DFT code, 2 runs (144 atoms): 7 to 56 s each on one H200.", "r²SCAN single point of the guest in the perfect crystal, in our DFT code (145 atoms): 69 s on one H200.", "PBEsol relaxation of the bulk, in our DFT code (2 atoms): 6 s on 16 vCPUs (AMD EPYC).", "PBEsol single point of the guest in the perfect crystal, in our DFT code (145 atoms): 37 s on one H200.", "PBEsol single point of the perfect supercell, in our DFT code (144 atoms): 54 s on one H200.", "RPBE relaxation of the bulk, in our DFT code (2 atoms): 6 s on 16 vCPUs (AMD EPYC).", "RPBE single point of the guest in the perfect crystal, in our DFT code (145 atoms): 38 s on one H200.", "RPBE single point of the perfect supercell, in our DFT code (144 atoms): 29 s on one H200.", "r²SCAN single point of the bicrystal with its guests, in our DFT code (312 atoms): 85 s on one H100.", "PBEsol single point of the bicrystal with its guests, in our DFT code (312 atoms): 38 s on one H100.", "PBEsol single points of the grains' perfect crystals, in our DFT code (2 atoms): 18 s on one H200.", "RPBE single point of the bicrystal with its guests, in our DFT code (312 atoms): 37 s on one H100.", "RPBE single points of the grains' perfect crystals, in our DFT code (2 atoms): 11 s on one H200.", "r²SCAN single point of the bicrystal, in our DFT code (310 atoms): 71 s on one H200.", "PBEsol single point of the bicrystal, in our DFT code (310 atoms): 29 s on one H200.", "RPBE single point of the bicrystal, in our DFT code (310 atoms): 30 s on one H200.", "r²SCAN transmission in our DFT code (471 atoms): 334 s on one H100.", "PBEsol transmission in our DFT code (471 atoms): 328 s on one H100.", "LAK transmission in our DFT code (471 atoms): 767 s on one H100.", "r²SCAN transmission in our DFT code (470 atoms): 350 s on one H200.", "PBEsol transmission in our DFT code (470 atoms): 267 s on one H200.", "LAK transmission in our DFT code (470 atoms): 378 s on one H200.", "r²SCAN relaxation of the boundary with its guests taken out again, in our DFT code (310 atoms): 442 s on 16 vCPUs (Intel Xeon 6975P-C)."]}